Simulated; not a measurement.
{"material": "P4/mmm BaNb₄O₆(001) on Fm-3m Pb(111)", "family": "joints between two conductors", "design": {"substrate": "Pb", "film": "BaNb4O6", "fit": 1}, "method": "One abrupt interface between two stoichiometric slabs in vacuum, at 0 K, with the film strained to the substrate. Indices are on the axes of each space group's standard setting. Each crystal was relaxed beforehand in r²SCAN+rVV10 in VASP. The learned potential PET-MAD ranked its faces and endings, and with D3 chose the arrangement, and but for magnetic metals and some other magnets set the film's thinning and inner displacements and each slab's far face, which DFT holds as they are. r²SCAN+rVV10 in our DFT code (PAW, 480 eV, dipole correction) relaxed up to 6 Å on each side of the interface, and the same atoms of each slab alone, for up to three pairs of endings. The values are those of the pair with the highest work of separation less the cost of its two cuts, which is the potential's less what the bare slabs gain in DFT.", "check_against_measurements": {"summary": "The works were compared with published values for 30 pairs. The 6 pairs of solid elements, whose values rest on estimated surface energies, were 0.27 J/m² off (root mean square), but the 24 of a metal on a carbide, nitride or boride, mostly measured as liquid drops and then raised by 28% (the median by which the solid metals' calculated surface energies exceed their liquids' measured surface tensions), were 1.3 J/m² too high on average, and their differences hardly beat predicting none (1.15 against 1.26 J/m²). The work functions of 41 faces, nearly all of elements, were 0.31 eV off, and 0.11 eV too low on average. Works between other compounds, and the distance, are unchecked. About a fifth of the library was added after this comparison: most of its magnets, ordered alloys and semimetals, every crystal of over 24 atoms, and those with Pr, Nd or a noble gas.", "properties": {"work of separation": {"bar": "missed, with an error in a change of 1.18 J/m², against a bar of 0.45 and 1.44 for predicting no change", "least_change_taken_as_resolved": "1.45 J/m²"}, "contact potential": {"bar": "missed, with an error in a change of 0.41 eV, against a bar of 0.30 and 0.82 for predicting no change", "least_change_taken_as_resolved": "0.45 eV"}}}, "warnings": ["Nothing tests how far the two crystals would react in time, or whether this interface could be grown. Other faces, endings or oxygen contents can give very different values."], "substrate": {"formula": "Pb", "space_group": "Fm-3m", "lattice_lengths_A": [4.963, 4.963, 4.963], "face": "(111)", "cells_in_the_ending": 1, "outer_planes_before_relaxing": "Pb, Pb at 2.9 Å", "bare_work_function_eV": 3.64}, "film": {"formula": "BaNb4O6", "space_group": "P4/mmm", "lattice_lengths_A": [4.181, 4.181, 8.195], "face": "(001)", "cells_in_the_ending": 1, "outer_planes_before_relaxing": "NbO₂, Nb₂O at 2.1 Å", "on_the_relaxed_bare_face": "each element's outermost atom lies at a depth of 0.0 Å for O, 0.1 Å for Nb and 6.1 Å for Ba", "note": "The lattice lengths are the unstrained crystal's, and the bare levels the strained film's.", "bare_work_function_eV": 3.25}, "fit": "3 cells of BaNb₄O₆(001) on 5 of Pb(111), with [110] along [1-21], in 53.3 Å² and 91 atoms; the film is strained by +2.8% and −1.1% in the plane and −0.5% along its normal", "values": {"work_of_separation_J_per_m2": 0.84, "shortest_distance_across_A": 3.05, "contact_potential_eV": -0.39}, "standard_errors": {}, "definitions": {"work_of_separation_J_per_m2": "The energy to part the interface into two relaxed slabs, with the film still strained.", "shortest_distance_across_A": "The shortest distance between an atom of the substrate and one of the film.", "contact_potential_eV": "The film's work function less the substrate's, on the bare faces that join."}, "search": ["the learned potential PET-MAD, with D3's dispersion, relaxed 32 placings of 2 pairs of endings, and has a work of separation of 0.80 J/m² for this one", "BaNb₄O₆ ends, before relaxing and in one cell of its face, in NbO₂, Nb₂O at 2.1 Å"], "other_endings": ["in the same DFT with BaNb₄O₆ ending in BaO, NbO₂ at 2.0 Å, which ranks 0.18 J/m² behind: contact potential −2.43 eV and work of separation 0.65 J/m², with a bare work function of 1.21 eV for BaNb₄O₆ and O–Pb nearest across (its joined cell's furthest atom, of Pb, moved 0.30 Å)"], "bonding": "shortest distance across 3.05 Å (Nb–Pb, the film's atom first); contacts within 1.17 times their covalent radii and 0.7 Å of both atoms' shortest: Nb–Pb 7.5 per nm² at 3.05–3.57 Å", "structure": {"cell_A": [[0.0, 6.078, 0.0], [-8.773, -3.039, 0.0], [0.0, 0.0, 43.2]], "symbols": "Pb Pb Pb Pb Pb Pb Pb Pb Pb Pb Pb Pb Pb Pb Pb Pb Pb Pb Pb Pb Pb Pb Pb Pb Pb Ba O O O Nb Nb Nb O Nb O O Ba O O O Nb Nb Nb O Nb O O Ba O O O Nb Nb Nb O Nb O O Ba O O O Nb Nb Nb O Nb O O Ba O O O Nb Nb Nb O Nb O O Ba O O O Nb Nb Nb O Nb O O", "substrate_atoms": 25, "positions_from_the_learned_potential_A": [[-7.01, 2.03, 7.36], [-7.02, 0.0, 10.11], [-5.26, 1.01, 13.04], [-7.09, 2.02, 15.93], [-7.09, 0.0, 18.65], [-3.5, 2.03, 7.36], [-3.51, 0.0, 10.11], [-1.75, 1.01, 13.04], [-3.51, 2.02, 15.93], [-3.5, 0.0, 18.65], [-5.25, -1.01, 7.36], [-5.26, 3.04, 10.11], [-3.51, 4.05, 13.04], [-5.3, -1.0, 15.86], [-5.3, 3.07, 18.55], [-8.76, -1.01, 7.36], [-8.77, -3.04, 10.11], [-7.02, -2.03, 13.04], [-0.06, 2.01, 15.97], [-0.01, 6.07, 18.83], [-1.74, 5.07, 7.36], [-1.75, 3.04, 10.11], [-8.77, 1.01, 13.04], [-1.76, 5.05, 15.97], [-1.82, 3.04, 18.82], [-2.39, 3.27, 35.72], [-2.4, 0.21, 35.84], [-0.92, 4.78, 33.91], [-3.85, -1.3, 33.91], [-2.39, 0.22, 33.81], [-0.93, 4.78, 31.79], [-3.85, -1.29, 31.79], [-2.39, 3.26, 31.82], [-2.39, 0.22, 29.79], [-0.93, 4.78, 29.69], [-3.85, -1.3, 29.69], [-2.39, 3.26, 27.72], [-2.39, 0.22, 27.72], [-0.93, 4.78, 25.75], [-3.85, -1.3, 25.76], [-2.39, 0.22, 25.67], [-0.92, 4.78, 23.61], [-3.85, -1.29, 23.62], [-2.39, 3.26, 23.7], [-2.4, 0.23, 21.61], [-0.93, 4.78, 21.56], [-3.86, -1.31, 21.58], [-8.24, -2.81, 35.72], [-8.25, 0.21, 35.84], [-6.77, -1.29, 33.91], [-0.93, 1.74, 33.91], [-8.24, 0.22, 33.81], [-6.77, -1.3, 31.79], [-0.92, 1.75, 31.79], [-8.24, -2.82, 31.82], [-8.24, 0.22, 29.79], [-6.77, -1.3, 29.69], [-0.93, 1.74, 29.69], [-8.24, -2.82, 27.72], [-8.24, 0.22, 27.72], [-6.77, -1.3, 25.76], [-0.93, 1.74, 25.75], [-8.24, 0.22, 25.67], [-6.77, -1.3, 23.62], [-0.92, 1.75, 23.61], [-8.24, -2.82, 23.7], [-8.22, 0.23, 21.61], [-6.77, -1.31, 21.57], [-0.93, 1.74, 21.55], [-5.31, 0.23, 35.72], [-5.33, 3.25, 35.84], [-3.85, 1.75, 33.91], [-6.78, 1.74, 33.91], [-5.31, 3.26, 33.81], [-3.85, 1.74, 31.79], [-6.77, 1.75, 31.79], [-5.32, 0.22, 31.82], [-5.31, 3.26, 29.79], [-3.85, 1.74, 29.69], [-6.78, 1.74, 29.69], [-5.31, 0.22, 27.72], [-5.31, 3.26, 27.72], [-3.85, 1.74, 25.76], [-6.77, 1.74, 25.76], [-5.31, 3.26, 25.67], [-3.85, 1.73, 23.62], [-6.77, 1.75, 23.62], [-5.31, 0.22, 23.71], [-5.31, 3.26, 21.63], [-3.85, 1.75, 21.57], [-6.78, 1.74, 21.57]], "relaxed_positions_A": [[-7.01, 2.03, 7.36], [-7.02, 0.0, 10.11], [-5.26, 1.01, 13.04], [-7.1, 1.92, 15.91], [-7.2, -0.09, 18.6], [-3.5, 2.03, 7.36], [-3.51, 0.0, 10.11], [-1.75, 1.01, 13.04], [-3.52, 1.96, 15.96], [-3.65, -0.1, 18.63], [-5.25, -1.01, 7.36], [-5.26, 3.04, 10.11], [-3.51, 4.05, 13.04], [-5.28, -1.06, 15.85], [-5.43, 3.0, 18.51], [-8.76, -1.01, 7.36], [-8.77, -3.04, 10.11], [-7.02, -2.03, 13.04], [-0.09, 1.91, 15.92], [-0.17, 5.97, 18.77], [-1.74, 5.07, 7.36], [-1.75, 3.04, 10.11], [-8.77, 1.01, 13.04], [-1.79, 4.97, 15.96], [-1.9, 2.92, 18.78], [-2.39, 3.24, 35.64], [-2.41, 0.19, 35.76], [-0.93, 4.76, 33.83], [-3.86, -1.33, 33.83], [-2.39, 0.2, 33.74], [-0.93, 4.75, 31.71], [-3.85, -1.31, 31.71], [-2.4, 3.23, 31.74], [-2.39, 0.19, 29.71], [-0.93, 4.76, 29.61], [-3.85, -1.32, 29.61], [-2.39, 3.23, 27.64], [-2.39, 0.19, 27.64], [-0.93, 4.75, 25.67], [-3.85, -1.33, 25.68], [-2.39, 0.19, 25.58], [-0.93, 4.75, 23.54], [-3.85, -1.32, 23.55], [-2.39, 3.23, 23.6], [-2.41, 0.19, 21.53], [-0.93, 4.75, 21.5], [-3.86, -1.34, 21.51], [-8.24, -2.84, 35.64], [-8.25, 0.19, 35.76], [-6.78, -1.32, 33.83], [-0.93, 1.71, 33.83], [-8.24, 0.2, 33.74], [-6.78, -1.33, 31.71], [-0.93, 1.73, 31.71], [-8.25, -2.85, 31.74], [-8.24, 0.19, 29.71], [-6.78, -1.32, 29.61], [-0.93, 1.71, 29.61], [-8.24, -2.84, 27.64], [-8.24, 0.19, 27.64], [-6.78, -1.33, 25.68], [-0.93, 1.71, 25.67], [-8.24, 0.19, 25.58], [-6.78, -1.32, 23.55], [-0.93, 1.72, 23.54], [-8.24, -2.85, 23.6], [-8.23, 0.19, 21.53], [-6.77, -1.34, 21.51], [-0.93, 1.72, 21.5], [-5.31, 0.2, 35.64], [-5.33, 3.23, 35.76], [-3.85, 1.72, 33.83], [-6.78, 1.71, 33.83], [-5.32, 3.24, 33.74], [-3.85, 1.71, 31.71], [-6.77, 1.73, 31.71], [-5.32, 0.19, 31.74], [-5.32, 3.23, 29.71], [-3.85, 1.72, 29.61], [-6.78, 1.71, 29.61], [-5.32, 0.2, 27.64], [-5.32, 3.23, 27.64], [-3.85, 1.72, 25.68], [-6.78, 1.71, 25.68], [-5.32, 3.23, 25.58], [-3.85, 1.71, 23.55], [-6.78, 1.71, 23.55], [-5.32, 0.19, 23.6], [-5.32, 3.22, 21.55], [-3.85, 1.72, 21.51], [-6.78, 1.71, 21.51]], "largest_force_eV_per_A": 0.039}, "run_times": ["structure search with the learned potential PET-MAD and D3 (91 atoms): 124 s on 16 vCPUs (AMD EPYC).", "r²SCAN+rVV10 relaxation of a slab in our DFT code, 5 runs (25 to 91 atoms): 70 to 387 s each on 16 vCPUs (Intel Xeon).", "r²SCAN+rVV10 single point of a slab in our DFT code, 5 runs (25 to 91 atoms): 48 to 351 s each on 16 vCPUs (Intel Xeon)."]}